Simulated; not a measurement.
{"formula": "Ca6Ir2In", "space_group": "Immm", "property": "Bader charges", "method": {"name": "r²SCAN, with Bader's analysis of the density", "program": "our DFT code", "known_error": "In our tests on over 100 crystals, our DFT code's and VASP's mean charges of an element differed by 0.01 e in the median, and by about 0.3 e at most, in perchlorates, where our DFT code's match a calculation with all the electrons."}, "notes": ["Sites are numbered by element in the order of the structure's list, and are given only where an element's atoms differ by 0.05 e or more.", "A Bader charge is not an oxidation state: in a salt it's usually smaller, and in an alloy it also counts how the atoms share the space.", "Our own script averages the atoms' charges, and gives any maximum of the density on a bond between two like atoms of a non-metal or metalloid to those atoms.", "Electrons between the atoms, as in an electride, count as an atom's unless the density has a maximum there.", "The values leave out spin–orbit coupling."], "caution": "The crystal's structure or ground state is in some doubt; see the notes after the results.", "values": {"mean_charges_e": {"Ca": 1.2, "Ir": -2.64, "In": -1.95}, "charges_of_unlike_sites_e": {"Ca1": 1.22, "Ca2": 1.15, "Ca3": 1.25, "Ir1": -2.74, "Ir2": -2.55, "In1": -1.03, "In2": -2.86}, "mean_basin_volumes_Å3": {"Ca": 17.6, "Ir": 46.5, "In": 55.4}}, "structure": {"cell": {"a": 9.537, "b": 9.745, "c": 10.935}, "sites": [["Ca", "8l", 0, 0.1729, 0.1592], ["Ca", "8m", 0.296, 0, 0.2483], ["Ca", "8n", 0.317, 0.2908, 0], ["Ir", "4e", 0.205, 0, 0], ["Ir", "4i", 0, 0, 0.3816], ["In", "2b", 0, 0.5, 0.5], ["In", "2d", 0.5, 0, 0.5]], "relaxed_in": "r²SCAN", "starting_structure": "a calculated one from the Alexandria database"}, "ground_state": {"method": "r²SCAN", "program": "our DFT code", "energy_above_hull_meV_per_atom": 23, "magnetic_order": "none"}, "notes_on_the_results": {"notes": ["The remaining notes are on the crystal's structure and ground state.", "No moments are counted, by the atomic spheres and the net moment, but the run that gives the ground state's energy is spin-polarised, which the real crystal may not be. Its spin density's absolute value adds up to 0.15 μB per atom. Other results here may be for a state without spin.", "Relaxing the crystal in its magnetic order failed or led to another order, so its structure is not its own minimum."]}, "run_times": {"this_property": ["Our DFT code, r²SCAN single point with Bader charges, 2 runs (36 atoms, 96 k-points, spin-polarised): 3.4 to 6.5 min each on 16 vCPUs (AMD EPYC)."]}}